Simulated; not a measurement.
{"formula": "InRuO4", "space_group": "P2_1/c", "property": "barrier to an ion's migration", "of": {"ion": "In", "charge": 3, "mechanism": "vacancy", "path": "the easiest"}, "method": {"name": "r²SCAN in a supercell, on paths from nudged elastic bands in the learned potential PET-OMat", "program": "The DFT code, with UPET 0.3.1 and ASE 3.30 for the paths", "known_error": ""}, "notes": ["The barrier is the least energy, above the lowest form of one isolated vacancy, at which the hops that were found join into an endless path. The energy to make the vacancy, its binding to other defects, and zero-point motion are left out.", "The supercell has 96 atoms and repeats every 11.0 Å, with the crystal's lattice held. The vacancy is made by removing In³⁺, against a uniform background charge, so no polaron goes with it. A real vacancy may take a lower charge than that.", "The potential's own figures and the size corrections come from structures that the learned potential PET-OMat relaxed and DFT didn't. The potential was trained on PBE, and has no notion of charge.", "Each energy has its own size correction, for the strain between the defect and its periodic copies, which the potential finds in a cell of 288 atoms. By a sum over point charges, the charge's interaction with its copies makes the barrier too high by about 1.4 eV divided by the static permittivity, which wasn't calculated.", "The search follows a limited number of forms and hops, and can miss a lower path.", "Fixed settings of the search for hops, unless a run says otherwise: BFGS relaxes the defect's forms to 0.015 eV/Å or for 150 steps, whichever comes first. Each hop is first relaxed halfway along, in up to 5 of the roomiest ways past the atoms in between. Only hops that may bear on a barrier, and a few more, get a band, by one of those ways. Another way gets one only if its middle lies below that band's top, so a lower way can be missed. A band starts with 5 to 9 images between its ends, and has springs of 1 eV/Å² and the improved tangent. FIRE moves it to 0.3 eV/Å or for 25 steps, and then, with its top image climbing and looser limits for the others, to 0.04 eV/Å or for 80 steps. A band that passes a resting place is split there. A top image that hasn't settled is then moved on its own, by BFGS. A hop is given up if its ends relax to other places, if over 0.12 eV/Å is left on its top image, or if an atom jumps over 2.2 Å between images. In a larger cell BFGS relaxes each form and saddle to 0.01 eV/Å or for 110 steps, with a saddle kept from moving along its unstable mode, or along its band if none is found. It counts as lost there if its fastest atom's distance to one of its 4 nearest neighbours changes by over 0.3 Å. Any band still running 120 minutes into the search is stopped, and so is any relaxation at 180 minutes.", "Fixed settings of the denser bands in PET-OMat: up to 12 hops that still have no saddle, and may decide the easiest path or the barrier that was asked for, get such bands from two starts, and keep the lower. Those have 7 to 35 images between their ends, whatever number the run has set, and springs of 5 eV/Å². FIRE moves them whole for up to 250 steps, and only then do their top images climb, by BFGS. They are given up 220 minutes into the search, and in this potential the search's other two limits on time are 180 minutes longer than usual.", "Fixed settings of DFT's correction of a hop: it takes up to 10 quasi-Newton steps, which start from the potential's force constants and move no atom over 0.2 Å. They end once the next is predicted to change the energy by under 0.02 eV, or 0.06 after the last that is allowed, and that change is added. A saddle whose first forces reach 0.15 eV/Å (rms) is also tested by a step off it, if any step is left.", "The remaining notes are on the crystal's structure and ground state.", "r²SCAN can choose the wrong magnetic order, or give one to a crystal that really has none."], "caution": "Some of these results are doubtful; see the notes after them.", "structure": {"cell": {"a": 5.678, "b": 4.74, "c": 5.579, "beta": 110.56}, "sites": [["In", "2a", 0, 0, 0], ["Ru", "2d", 0.5, 0, 0.5], ["O", "4e", 0.1721, 0.1656, 0.377], ["O", "4e", 0.3704, 0.7123, 0.679]], "relaxed_in": "r²SCAN", "starting_structure": "a calculated one from the Alexandria database"}, "values": {"barrier_eV": 1.82, "path_crosses_the_crystal": "in the bc plane", "hops_calculated_in_DFT": [{"between": "two In sites", "length_Å": 3.66, "direction": "along ⟨011⟩", "saddle_above_the_lowest_form_eV": 1.82}], "neighbours_of_the_moving_ion": {"at_the_limiting_saddle": "3 O at 1.95 to 2.11 Å", "nearest_other_atom_there": "O at 2.28 Å", "nearest_O_there_had_they_not_moved": "1.53 to 2.14 Å", "nearest_O_when_it_is_on_its_lattice_site": "6 at 2.10 to 2.23 Å"}, "size_correction_in_the_barrier_eV": 0.07, "by_the_learned_potential_alone": {"barrier_eV": 1.69, "energies_along_the_limiting_hop_without_size_correction_eV": [0.0, 0.7, 1.39, 1.61, 1.38, 1.03, 0.52, 0.14, 0.0], "limiting_hop_bows_by_Å": 1.0}}, "ground_state": {"method": "r²SCAN", "program": "dft", "energy_above_hull_meV_per_atom": 5, "magnetic_order": "antiferromagnetic"}, "notes_on_the_results": {"notes": ["The supercell's net moment is 0.0 μB with the vacancy at rest, and 0.0 at the saddle. Each was started from one pattern of spins, and other states of the spins or orbitals, which weren't searched, could shift the barrier.", "On the potential's vacancy and saddle, r²SCAN found forces of 0.43 eV/Å (rms). Relaxing them in r²SCAN moved atoms by up to 0.13 Å. That took 2 steps for the vacancy and 3 steps for the saddle.", "Of 5 candidate hops, the potential has a finished band for 4. The search dropped 1 of the 5 beforehand, for lying over about 5 eV halfway or for sliding to another resting place. With no correction for the cell's size, it has the limiting hop's top at 1.61 eV. The lowest hops that this calculation left to the potential are one of 4.74 Å along b, with its top at 2.59 eV; one of 5.58 Å along c, at 3.86 eV; one of 5.68 Å along a, at 4.15 eV.", "Joining hops into one network in all three directions takes 4.01 eV, by a calculation that rests partly on structures which only the potential relaxed. The search tries no hop longer than 6.3 Å, and the 4.01 eV hop is nearly that long, so it may have missed a lower path.", "To the potential this lattice is squeezed, with a mean pressure of 5.8 GPa, which can shift its own values. PET-OMat takes no spins as input, and learned mostly from parallel ones.", "In the supercell the potential has 1.61 eV for the saddle that limits its own easiest path, and on the same structures, with no atom moved, a second potential, MACE-MPA-0, has 1.63 eV.", "The remaining notes are on the crystal's structure and ground state.", "Without a U, the gap in r²SCAN of a compound with moments on an open d shell can be several times too narrow.", "The ground state leaves out spin–orbit coupling, which is strong on Ru, and can change or remove the moments, and with them the order and any gap."]}, "run_times": {"this_property": ["The learned potential PET-OMat, relaxations and nudged elastic bands for a vacancy's hops, then single points of the smaller cell in MACE-MPA-0 (95 atoms, at least 4 paths, minima and saddles relaxed again with 287 atoms): 5.2 min on 16 vCPUs (AMD EPYC).", "The learned potential PET-OMat, finite-difference Hessian to precondition DFT's steps, 2 runs (95 atoms): 90 to 93 s each on 4 vCPUs (AMD EPYC).", "r²SCAN single point, 8 runs (95 atoms, 5 k-points, spin-polarised, charged cell): 28 to 49 s each on 16 vCPUs (AMD EPYC), summing to 5.3 min.", "Together these used 3.0 vCPU-hours."]}}